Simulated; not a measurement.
{"formula": "BaPd2SnAs", "space_group": "I4/mmm", "property": "Bader charges", "method": {"name": "r²SCAN, with Bader's analysis of the density", "program": "our DFT code", "known_error": "In our tests on over 100 crystals, our DFT code's and VASP's mean charges of an element differed by 0.01 e in the median, and by about 0.3 e at most, in perchlorates, where our DFT code's match a calculation with all the electrons."}, "notes": ["Sites are numbered by element in the order of the structure's list, and are given only where an element's atoms differ by 0.05 e or more.", "A Bader charge is not an oxidation state: in a salt it's usually smaller, and in an alloy it also counts how the atoms share the space.", "Our own script averages the atoms' charges, and gives any maximum of the density on a bond between two like atoms of a non-metal or metalloid to those atoms.", "Electrons between the atoms, as in an electride, count as an atom's unless the density has a maximum there.", "The values leave out spin–orbit coupling."], "structure": {"cell": {"a": 4.505, "c": 22.249}, "sites": [["Ba", "4e", 0, 0, 0.1144], ["Pd", "4c", 0, 0.5, 0], ["Pd", "4e", 0, 0, 0.319], ["Sn", "4d", 0, 0.5, 0.25], ["As", "4e", 0, 0, 0.4371]], "relaxed_in": "r²SCAN", "starting_structure": "a calculated one, made by putting other elements into a structure from the Materials Project or the Crystallography Open Database and relaxing it with the learned potential PET-OMat"}, "values": {"mean_charges_e": {"Ba": 1.3, "Pd": -0.53, "Sn": 0.23, "As": -0.47}, "charges_of_unlike_sites_e": {"Pd1": -0.26, "Pd2": -0.8}, "mean_basin_volumes_Å3": {"Ba": 25.0, "Pd": 21.7, "Sn": 23.2, "As": 21.3}}, "ground_state": {"method": "r²SCAN", "program": "our DFT code", "energy_above_hull_meV_per_atom": 25, "magnetic_order": "none"}, "run_times": {"this_property": ["Our DFT code, r²SCAN single point with Bader charges (10 atoms, 512 k-points): 56 s on 4 vCPUs (Intel Xeon)."]}}